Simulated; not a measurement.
{"formula": "Hf6MnGa2", "space_group": "P-62m", "property": "magnetocrystalline anisotropy and orbital moments", "method": {"name": "r²SCAN with spin–orbit coupling, in the projected form, by second variation, summed by tetrahedra", "program": "dft", "known_error": "On 20 ferromagnetic metals in our tests, given their measured structures and orders, it had the measured easy direction for 16 and the anisotropy constant within a factor of two for 10, but another order can reverse its sign. r²SCAN has no unique form for spins that can tilt. On 60 random magnets with small cells, in the DFT code but with smearing, older PAW data and coarser k-meshes, the spin–orbit part in its multicollinear form, which we trust less, differed from the projected form's by a median of 21%, and had the other sign for 6. In the projected form, second variation came within 10% of self-consistent runs for 56 of the 58 of those that had both."}, "notes": ["With so heavy an element, second variation can be a third off a self-consistent result.", "The anisotropy is for 0 K, and includes the dipolar energy. We haven't tested the orbital moments against measurements.", "An element's sites are numbered as they come in the structure.", "The remaining notes are on the crystal's structure and ground state.", "r²SCAN can give a metal moments that are too large, or that the real one lacks, and can choose the wrong order."], "caution": "The crystal's structure or ground state is in some doubt; see the notes after the results.", "values": {"anisotropy_constant_MJ_per_m3": 0.17, "anisotropy_energy_meV_per_magnetic_atom": 0.18, "easy_axis": "[210]", "hard_axis": "b", "direction_is_clear_of_the_k_point_error": false, "orbital_moments_μB": {"spins along [210]": {"Hf1": -0.031, "Mn": -0.046}, "spins along c": {"Hf1": -0.036, "Mn": -0.038}}}, "structure": {"cell": {"a": 7.688, "c": 3.425}, "sites": [["Hf", "3f", 0.3935, 0, 0], ["Hf", "3g", 0.7421, 0, 0.5], ["Mn", "1a", 0, 0, 0], ["Ga", "2d", "1/3", "2/3", 0.5]], "relaxed_in": "r²SCAN", "starting_structure": "a calculated one from the Alexandria database"}, "ground_state": {"method": "r²SCAN", "program": "dft", "energy_above_hull_meV_per_atom": 51, "magnetic_order": "antiferromagnetic", "kind_of_order_is_decided_in_this_method": false}, "notes_on_the_results": {"notes": ["In the calculated order, spins are opposed in all of the Mn–Mn pairs at 3.43 Å. The real crystal's pattern can be another.", "Spin–orbit coupling is added to the collinear state by second variation. In r²SCAN the spin moments within atomic spheres are Hf1 ±0.25 and ±0.16; Mn ±2.50 μB.", "The easiest direction comes out as [210]. Spins along c cost 0.182 meV per magnetic atom more, and along b, the hardest, 0.303. The barrier between the first two is K = 0.166 MJ/m³, to within about 0.103 from the k-points and how they are summed. K is too near its error, so which direction is easier isn't settled. The order has less symmetry than the crystal, and this is for the domain whose spins are reversed by the shortest step along [110] and kept by that along b.", "In meV per magnetic atom, the energy along c less that along [210] is made of −0.053 from spin–orbit coupling in second variation with smearing, +0.225 from removing the smearing and +0.010 from the dipolar fields between the atoms (without a sample's shape). Half the change in each element's spin–orbit energy is Hf −0.103, Mn +0.029, Ga +0.034. That splits what two elements cause together equally between them, and would add up to the first part if second order were exact. The shares leave out what removing the smearing adds, so they are at best a rough guide to which element causes the anisotropy.", "Orbital moments are means over a site's atoms, projected on orthogonalised (Löwdin) atomic orbitals, in second variation, and positive where parallel to the atom's spin.", "The dipolar part is summed over the spin density of the run without spin–orbit coupling. It leaves out each atom's field on itself, taking an atom to be all the points that lie nearest to it. With touching spheres as the atoms, it would be +0.008 meV per magnetic atom, in place of +0.010.", "In its projected form, r²SCAN sees the spin density only along the direction that is being tested, so a tilt of the spins away from that direction has no exchange field.", "The finest k-mesh has 3,645 points. The directions' energies are summed on it by tetrahedra, which have no smearing but converge more slowly with the k-mesh. The density, the spin and orbital moments and the elements' shares have a Gaussian smearing of 0.1 eV. The PAW data and the cutoff, of 528 eV, are the defaults of the DFT code.", "The remaining notes are on the crystal's structure and ground state.", "The magnetic order is undecided, since the lowest states are too close to rank with confidence.", "Against the structure on which the magnetic orders were first compared, the lowest one's relaxation shifts atoms by up to 0.05 Å."]}, "run_times": {"this_property": ["r²SCAN single point (18 atoms, 135 k-points, spin-polarised): 56 s on 16 vCPUs (Intel Xeon).", "NumPy and SciPy, dipolar sum over the spin density: 8 s on 16 vCPUs (Intel Xeon).", "r²SCAN single point with force-theorem magnetic anisotropy, continued from the converged state, 2 runs (18 atoms, 135 k-points, spin-polarised): 9.9 min (1,080-point k-mesh for the non-self-consistent bands) and 26 min (3,645-point k-mesh for the non-self-consistent bands) on 16 vCPUs (Intel Xeon).", "Together these used 9.9 vCPU-hours."]}}